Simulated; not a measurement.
{"material": "LaCu₂ on GaN(0001)", "family": "contacts to nitride semiconductors", "design": {"semiconductor": "GaN", "face": "(0001)", "contact": "LaCu2"}, "name": "LaCu₂ on GaN(0001)", "semiconductor": "GaN", "semiconductor_face": "(0001)", "contact": "LaCu2", "contact_structure": "relaxed from COD 1524225", "contact_space_group": "P6/mmm", "spin": "none, so any magnetic order is left out", "terminating_element": null, "segregated_element": null, "method": "Periodic cells of alternating semiconductor and contact, each with two interfaces and its own orientation of the contact, which takes the strain. The learned potential PET-MAD chose each cell's endings and arrangement. Our DFT code then relaxed all but the semiconductor's middle in r²SCAN (PAW, 480 eV). A barrier joins r²SCAN's Fermi level to the bulk's HSE06 band edges through the electrostatic potential in that middle, with spin–orbit coupling in the valence edge. It is the named face's, and the interface energy is the mean of that face's and the opposite one's. The interface energy is against the bulk semiconductor and the strained contact, whose strain energy is the learned potential's, at the chemical potentials given, which are in the middle of any range that is left free, and against the pure element for any added atoms. That with no reservoir has each cell at the potentials that favour it least, of those that the two crystals allow. A relaxation has settled once its forces are under 0.12 eV/Å and the next step promises under 0.03 eV, or once they are under 0.35 eV/Å and two steps have gained under 0.03 eV.", "check_against_measurements": {"summary": "This method failed its comparison with measurements on such contacts. Against published electron barriers of 13 contacts on GaN and AlN, it was 1.16 eV off (root mean square), though studies of n-type and p-type layers differ by more than that among themselves. Within one study, the difference between two contacts was 1.00 eV off, which is worse than the 0.42 eV of predicting none. AlGaN₂, BN, most compounds and interface energies are unchecked. That comparison came before the search was made to favour stoichiometric faces, and a rerun of most of its cases was still worse than predicting none. The calculated gaps of GaN and AlN are 3.15 and 5.61 eV, against a measured 3.43 (Liu et al., MRS Proceedings) and 6.02 (Physical Review B 82, 075208, 2010). So these values are this method's, and aren't known to be a real contact's.", "properties": {}}, "notes": ["on this polar face the barrier is rough, as the potential's slope in the semiconductor's middle is followed in a straight line to the face", "every interface is clean and at 0 K; the search lets the outer 3 to 4 Å of each crystal mix, which for a reactive metal can take up most or all of the contact, as that may be only 11 Å thick", "the search is short and can miss the lowest arrangement, and the barriers have no image lowering or band bending", "the k-mesh is shifted to leave out the zone's centre, so states at a band's very edge aren't sampled; a negative barrier means that the Fermi level lies in the band, and its size is rough", "VASP supplied the band edges' small steps from the k-mesh to the true extrema, and the spin–orbit shift", "in choosing the cells, any more or less N than a stoichiometric face has was priced at whichever end of the semiconductor's range of chemical potentials favours it least", "the search could add or remove outer atoms, so the element that meets the contact needn't be the one that usually ends this face"], "caution": "Some of these results are doubtful; see the notes after them.", "electron_barrier_eV": 0.59, "hole_barrier_eV": 2.56, "hse06_band_gap_eV": 3.15, "interface_energy_J_per_m2": 0.39, "interface_energy_with_no_reservoir_J_per_m2": 0.79, "values_are": "means over the cells", "cells_without_a_result": 0, "barrier_standard_error_eV": 0.16, "barrier_standard_error_is": "from the 0.27 eV by which such a contact's cells usually scatter", "chemical_potentials_against_the_elements_eV": {"Ga": -0.65, "N": -0.65, "La": -0.3, "Cu": -0.15}, "cells": [{"contact_face": "(0001)", "contact_strains_percent": [-1.9, -1.9], "area_angstrom2": 61.6, "formula": "Cu24Ga56La16N59", "electron_barrier_eV": 0.42, "hole_barrier_eV": 2.73, "interface_energy_J_per_m2": 0.13, "rough_electron_barrier_at_the_opposite_face_eV": 0.94, "depth_of_the_deepest_atom_whose_bonding_differs_from_the_bulks_angstrom": 5.2, "k_mesh": [4, 4, 1], "largest_force_eV_per_angstrom": 0.113, "relaxation_settled": true, "thickest_mixed_layer_angstrom": 0.0, "contact_atoms": 40, "contact_atoms_over_3.6_angstrom_from_the_semiconductors": 29, "structure_from_the_learned_potential": {"lattice_angstrom": [[-1.594, 8.284, 0.0], [-6.377, -5.523, 0.0], [-2.734, -3.454, 35.758]], "species": ["Cu", "Cu", "Cu", "Cu", "Cu", "Cu", "Cu", "Cu", "La", "La", "La", "La", "N", "N", "N", "N", "N", "N", "N", "Ga", "Ga", "Ga", "Ga", "Ga", "Ga", "Ga", "N", "N", "N", "N", "N", "N", "N", "Ga", "Ga", "Ga", "Ga", "Ga", "Ga", "Ga", "N", "N", "N", "N", "N", "N", "N", "Ga", "Ga", "Ga", "Ga", "Ga", "Ga", "Ga", "N", "N", "N", "N", "N", "N", "N", "Ga", "Ga", "Ga", "Ga", "Ga", "Ga", "Ga", "N", "N", "N", "N", "N", "N", "N", "Ga", "Ga", "Ga", "Ga", "Ga", "Ga", "Ga", "N", "N", "N", "N", "N", "N", "N", "Ga", "Ga", "Ga", "Ga", "Ga", "Ga", "Ga", "N", "N", "N", "N", "N", "N", "N", "Ga", "Ga", "Ga", "Ga", "Ga", "Ga", "Ga", "Ga", "Ga", "Ga", "Ga", "N", "N", "N", "N", "N", "Ga", "N", "N", "Ga", "Ga", "N", "N", "N", "La", "La", "La", "La", "Cu", "Cu", "Cu", "Cu", "Cu", "Cu", "Cu", "Cu", "La", "La", "La", "La", "Cu", "Cu", "Cu", "Cu", "Cu", "Cu", "Cu", "Cu", "La", "La", "La", "La"], "cartesian_positions_angstrom": [[-0.729, -0.461, -14.815], [-1.515, 3.656, -14.806], [-7.082, 0.474, -14.774], [-3.928, -3.243, -14.795], [-3.15, -0.932, -14.762], [-3.904, 3.173, -14.756], [-6.309, -3.695, -14.781], [-4.712, 0.907, -14.684], [-3.104, 5.498, -12.989], [-6.297, 2.88, -12.698], [-5.644, -1.398, -12.701], [-2.236, 1.253, -12.685], [-7.953, 2.75, -10.825], [-1.612, 2.752, -10.813], [-4.774, -2.736, -10.802], [-6.341, -0.033, -10.756], [-3.174, 0.042, -10.752], [-4.828, 2.754, -10.74], [-3.181, 5.521, -10.656], [-6.37, -3.679, -10.1], [-1.572, 4.576, -10.069], [-4.804, 4.608, -10.068], [-1.576, -0.899, -10.07], [-3.246, 1.894, -9.983], [-6.393, 1.764, -9.979], [-4.705, -0.891, -9.97], [-6.374, -3.681, -8.146], [-1.582, 4.595, -8.122], [-4.79, 4.601, -8.12], [-1.588, -0.908, -8.123], [-6.381, 1.83, -8.071], [-3.193, 1.851, -8.074], [-4.768, -0.917, -8.066], [-3.185, 5.524, -7.487], [-1.58, 2.765, -7.46], [-0.007, 0.01, -7.459], [-4.782, -2.773, -7.458], [-4.79, 2.776, -7.439], [-3.168, 0.004, -7.437], [-6.382, -0.013, -7.435], [-4.784, -2.764, -5.516], [-6.377, -0.002, -5.501], [-3.184, 0.001, -5.502], [-4.783, 2.764, -5.504], [0.0, 0.004, -5.516], [-1.59, 2.761, -5.517], [-3.187, 5.523, -5.531], [-6.376, -3.681, -4.863], [-1.598, 4.602, -4.866], [-4.78, -0.922, -4.864], [-6.378, 1.843, -4.864], [-1.589, -0.924, -4.866], [-3.185, 1.844, -4.864], [-4.779, 4.607, -4.866], [-6.377, -3.682, -2.917], [-1.594, 4.602, -2.917], [-4.783, -0.92, -2.917], [-6.377, 1.841, -2.917], [-1.594, -0.92, -2.917], [-3.188, 1.841, -2.917], [-4.783, 4.602, -2.917], [-4.783, -2.761, -2.277], [-6.377, 0.0, -2.277], [-3.188, 0.0, -2.277], [-4.783, 2.761, -2.277], [0.0, 0.0, -2.277], [-1.594, 2.761, -2.277], [-3.188, 5.522, -2.277], [-4.783, -2.761, -0.32], [-6.377, 0.0, -0.32], [-3.188, 0.0, -0.32], [-4.783, 2.761, -0.32], [0.0, 0.0, -0.32], [-1.594, 2.761, -0.32], [-3.188, 5.522, -0.32], [-6.377, -3.682, 0.32], [-1.594, 4.602, 0.32], [-4.783, -0.92, 0.32], [-6.377, 1.841, 0.32], [-1.594, -0.92, 0.32], [-3.188, 1.841, 0.32], [-4.783, 4.602, 0.32], [-6.377, -3.682, 2.277], [-1.594, 4.602, 2.277], [-4.783, -0.92, 2.277], [-6.377, 1.841, 2.277], [-1.594, -0.92, 2.277], [-3.188, 1.841, 2.277], [-4.783, 4.602, 2.277], [-4.783, -2.761, 2.917], [-6.377, 0.0, 2.917], [-3.188, 0.0, 2.917], [-4.783, 2.761, 2.917], [0.0, 0.0, 2.917], [-1.594, 2.761, 2.917], [-3.188, 5.522, 2.917], [-4.784, -2.763, 4.948], [-6.378, 0.036, 4.907], [-3.204, 0.016, 4.852], [-4.795, 2.739, 4.895], [-0.015, -0.021, 4.887], [-1.589, 2.773, 4.884], [-3.168, 5.497, 4.837], [-6.421, -3.726, 5.496], [-1.571, 4.61, 5.51], [-4.791, -0.872, 5.476], [-6.395, 1.873, 5.615], [-1.628, -0.937, 5.536], [-3.183, 1.851, 5.511], [-4.73, 4.565, 5.452], [-4.702, -2.789, 7.626], [-3.139, 5.942, 7.651], [-4.577, 2.788, 8.388], [-2.874, -0.133, 7.78], [-3.064, 1.781, 7.48], [-6.368, -3.678, 7.486], [-1.591, 4.721, 7.508], [-4.638, 4.644, 7.467], [-4.706, -0.888, 7.553], [-1.564, 2.836, 8.159], [-6.335, 1.926, 7.609], [-1.55, -0.934, 9.098], [-6.332, 0.082, 8.238], [-6.159, -5.37, 8.54], [-1.48, 2.908, 10.096], [-6.492, -0.033, 10.165], [-5.75, -4.648, 10.31], [-5.569, -2.206, 10.802], [-2.416, 4.908, 10.631], [-1.729, 0.737, 10.934], [-5.872, 2.042, 11.139], [-6.661, -0.268, 13.187], [-5.859, -4.387, 13.186], [-2.681, -1.64, 13.021], [-5.032, 4.374, 13.105], [-3.473, 2.516, 13.187], [-4.242, 0.192, 13.161], [-1.1, 2.978, 13.238], [-1.892, 7.096, 13.175], [-1.878, 0.635, 15.094], [-5.049, -2.111, 15.036], [-2.694, 4.838, 15.042], [-5.847, 2.05, 15.132], [-1.072, 2.973, 17.0], [-4.261, 0.202, 17.064], [-1.871, 7.109, 17.066], [-5.056, 4.356, 17.067], [-5.855, -4.39, 17.061], [-2.668, -1.636, 17.08], [-6.653, -0.258, 17.035], [-3.456, 2.514, 17.046], [-1.868, 0.683, 19.032], [-5.078, -2.098, 19.022], [-2.651, 4.802, 19.024], [-5.856, 2.044, 19.035]]}, "structure_relaxed_in_r2scan": {"lattice_angstrom": [[-1.594, 8.284, 0.0], [-6.377, -5.523, 0.0], [-2.735, -3.494, 35.98]], "species": ["Cu", "Cu", "Cu", "Cu", "Cu", "Cu", "Cu", "Cu", "La", "La", "La", "La", "N", "N", "N", "N", "N", "N", "N", "Ga", "Ga", "Ga", "Ga", "Ga", "Ga", "Ga", "N", "N", "N", "N", "N", "N", "N", "Ga", "Ga", "Ga", "Ga", "Ga", "Ga", "Ga", "N", "N", "N", "N", "N", "N", "N", "Ga", "Ga", "Ga", "Ga", "Ga", "Ga", "Ga", "N", "N", "N", "N", "N", "N", "N", "Ga", "Ga", "Ga", "Ga", "Ga", "Ga", "Ga", "N", "N", "N", "N", "N", "N", "N", "Ga", "Ga", "Ga", "Ga", "Ga", "Ga", "Ga", "N", "N", "N", "N", "N", "N", "N", "Ga", "Ga", "Ga", "Ga", "Ga", "Ga", "Ga", "N", "N", "N", "N", "N", "N", "N", "Ga", "Ga", "Ga", "Ga", "Ga", "Ga", "Ga", "Ga", "Ga", "Ga", "Ga", "N", "N", "N", "N", "N", "Ga", "N", "N", "Ga", "Ga", "N", "N", "N", "La", "La", "La", "La", "Cu", "Cu", "Cu", "Cu", "Cu", "Cu", "Cu", "Cu", "La", "La", "La", "La", "Cu", "Cu", "Cu", "Cu", "Cu", "Cu", "Cu", "Cu", "La", "La", "La", "La"], "cartesian_positions_angstrom": [[-0.742, -0.468, -14.856], [-1.531, 3.652, -14.842], [-7.1, 0.478, -14.824], [-3.935, -3.248, -14.838], [-3.152, -0.925, -14.821], [-3.918, 3.183, -14.811], [-6.312, -3.684, -14.821], [-4.726, 0.895, -14.756], [-3.122, 5.499, -13.002], [-6.304, 2.84, -12.743], [-5.619, -1.394, -12.738], [-2.264, 1.274, -12.72], [-7.941, 2.755, -10.788], [-1.621, 2.735, -10.768], [-4.787, -2.721, -10.768], [-6.345, -0.041, -10.736], [-3.172, 0.044, -10.73], [-4.836, 2.753, -10.728], [-3.184, 5.52, -10.665], [-6.373, -3.68, -10.1], [-1.576, 4.568, -10.081], [-4.813, 4.607, -10.088], [-1.575, -0.896, -10.086], [-3.252, 1.887, -9.988], [-6.394, 1.764, -9.989], [-4.713, -0.888, -9.976], [-6.375, -3.682, -8.12], [-1.588, 4.595, -8.108], [-4.791, 4.602, -8.111], [-1.589, -0.913, -8.111], [-6.383, 1.829, -8.063], [-3.198, 1.85, -8.062], [-4.77, -0.917, -8.055], [-3.188, 5.522, -7.493], [-1.584, 2.764, -7.467], [-0.008, 0.007, -7.465], [-4.783, -2.772, -7.464], [-4.793, 2.776, -7.449], [-3.17, 0.002, -7.446], [-6.385, -0.014, -7.444], [-4.784, -2.764, -5.507], [-6.379, -0.003, -5.496], [-3.184, 0.0, -5.498], [-4.784, 2.764, -5.499], [-0.001, 0.002, -5.509], [-1.591, 2.761, -5.51], [-3.188, 5.522, -5.522], [-6.377, -3.682, -4.871], [-1.599, 4.601, -4.873], [-4.782, -0.923, -4.872], [-6.379, 1.842, -4.871], [-1.591, -0.924, -4.873], [-3.187, 1.843, -4.872], [-4.781, 4.607, -4.874], [-6.377, -3.682, -2.917], [-1.594, 4.602, -2.917], [-4.783, -0.92, -2.917], [-6.377, 1.841, -2.917], [-1.594, -0.92, -2.917], [-3.188, 1.841, -2.917], [-4.783, 4.602, -2.917], [-4.783, -2.761, -2.277], [-6.377, 0.0, -2.277], [-3.188, 0.0, -2.277], [-4.783, 2.761, -2.277], [0.0, 0.0, -2.277], [-1.594, 2.761, -2.277], [-3.188, 5.522, -2.277], [-4.783, -2.761, -0.32], [-6.377, 0.0, -0.32], [-3.188, 0.0, -0.32], [-4.783, 2.761, -0.32], [0.0, 0.0, -0.32], [-1.594, 2.761, -0.32], [-3.188, 5.522, -0.32], [-6.377, -3.682, 0.32], [-1.594, 4.602, 0.32], [-4.783, -0.92, 0.32], [-6.377, 1.841, 0.32], [-1.594, -0.92, 0.32], [-3.188, 1.841, 0.32], [-4.783, 4.602, 0.32], [-6.377, -3.682, 2.277], [-1.594, 4.602, 2.277], [-4.783, -0.92, 2.277], [-6.377, 1.841, 2.277], [-1.594, -0.92, 2.277], [-3.188, 1.841, 2.277], [-4.783, 4.602, 2.277], [-4.783, -2.761, 2.917], [-6.377, 0.0, 2.917], [-3.188, 0.0, 2.917], [-4.783, 2.761, 2.917], [0.0, 0.0, 2.917], [-1.594, 2.761, 2.917], [-3.188, 5.522, 2.917], [-4.785, -2.761, 4.906], [-6.375, 0.035, 4.898], [-3.201, 0.016, 4.846], [-4.793, 2.744, 4.886], [-0.011, -0.013, 4.886], [-1.586, 2.771, 4.878], [-3.168, 5.49, 4.828], [-6.403, -3.712, 5.517], [-1.567, 4.607, 5.519], [-4.79, -0.884, 5.486], [-6.391, 1.872, 5.623], [-1.62, -0.941, 5.53], [-3.183, 1.856, 5.519], [-4.749, 4.575, 5.469], [-4.7, -2.767, 7.764], [-3.133, 5.93, 7.667], [-4.604, 2.81, 8.4], [-2.918, -0.096, 7.82], [-3.063, 1.795, 7.469], [-6.358, -3.658, 7.494], [-1.579, 4.719, 7.503], [-4.645, 4.667, 7.451], [-4.704, -0.872, 7.51], [-1.565, 2.831, 8.185], [-6.342, 1.919, 7.597], [-1.552, -0.9, 9.036], [-6.327, 0.076, 8.263], [-6.155, -5.367, 8.544], [-1.513, 2.85, 10.113], [-6.459, -0.065, 10.173], [-5.749, -4.731, 10.33], [-5.568, -2.279, 10.877], [-2.374, 4.847, 10.724], [-1.69, 0.68, 10.992], [-5.872, 1.997, 11.183], [-6.669, -0.309, 13.298], [-5.867, -4.437, 13.324], [-2.692, -1.688, 13.097], [-5.039, 4.335, 13.207], [-3.469, 2.474, 13.278], [-4.251, 0.152, 13.241], [-1.091, 2.943, 13.333], [-1.901, 7.05, 13.291], [-1.904, 0.604, 15.228], [-5.064, -2.139, 15.17], [-2.711, 4.795, 15.189], [-5.856, 2.013, 15.277], [-1.087, 2.934, 17.115], [-4.282, 0.158, 17.188], [-1.889, 7.068, 17.181], [-5.075, 4.318, 17.191], [-5.871, -4.416, 17.172], [-2.684, -1.665, 17.196], [-6.674, -0.29, 17.161], [-3.471, 2.488, 17.166], [-1.887, 0.65, 19.146], [-5.084, -2.13, 19.157], [-2.667, 4.773, 19.156], [-5.87, 2.011, 19.148]]}}, {"contact_face": "(10-11)", "contact_strains_percent": [2.9, -1.1], "area_angstrom2": 70.4, "formula": "Cu30Ga64La21N69", "electron_barrier_eV": 0.58, "hole_barrier_eV": 2.57, "interface_energy_J_per_m2": 0.35, "rough_electron_barrier_at_the_opposite_face_eV": 0.99, "depth_of_the_deepest_atom_whose_bonding_differs_from_the_bulks_angstrom": 5.3, "k_mesh": [4, 4, 1], "largest_force_eV_per_angstrom": 0.074, "relaxation_settled": true, "thickest_mixed_layer_angstrom": 1.7, "contact_atoms": 51, "contact_atoms_over_3.6_angstrom_from_the_semiconductors": 31, "structure_from_the_learned_potential": {"lattice_angstrom": [[-1.594, 8.284, 0.0], [-7.971, -2.761, 0.0], [3.184, 4.769, 37.618]], "species": ["Cu", "Cu", "La", "Cu", "La", "La", "Cu", "Cu", "Cu", "Cu", "Cu", "N", "Cu", "La", "La", "La", "La", "N", "N", "N", "N", "N", "N", "N", "N", "Ga", "Ga", "Ga", "Ga", "Ga", "Ga", "Ga", "Ga", "N", "N", "N", "N", "N", "N", "N", "N", "Ga", "Ga", "Ga", "Ga", "Ga", "Ga", "Ga", "Ga", "N", "N", "N", "N", "N", "N", "N", "N", "Ga", "Ga", "Ga", "Ga", "Ga", "Ga", "Ga", "Ga", "N", "N", "N", "N", "N", "N", "N", "N", "Ga", "Ga", "Ga", "Ga", "Ga", "Ga", "Ga", "Ga", "N", "N", "N", "N", "N", "N", "N", "N", "Ga", "Ga", "Ga", "Ga", "Ga", "Ga", "Ga", "Ga", "N", "N", "N", "N", "N", "N", "N", "N", "Ga", "Ga", "Ga", "Ga", "Ga", "Ga", "Ga", "Ga", "N", "N", "N", "N", "N", "N", "N", "N", "Ga", "Ga", "Ga", "Ga", "Ga", "Ga", "Ga", "Ga", "Ga", "Ga", "Ga", "N", "Ga", "Ga", "Ga", "N", "N", "N", "N", "N", "N", "N", "Ga", "Ga", "La", "La", "La", "Cu", "N", "La", "N", "La", "N", "Cu", "N", "Cu", "Cu", "La", "Cu", "La", "La", "Cu", "Cu", "Cu", "Cu", "Cu", "Cu", "Cu", "La", "La", "La", "Cu", "Cu", "Cu", "Cu", "Cu", "Cu", "La", "La", "La", "Cu", "Cu", "Cu"], "cartesian_positions_angstrom": [[-2.019, 6.756, -16.527], [-3.92, 3.197, -16.148], [-6.825, 4.53, -16.072], [-5.868, -0.7, -15.863], [-2.831, 0.383, -15.806], [-0.655, 3.549, -15.726], [-5.711, 1.785, -15.267], [0.076, 0.497, -15.232], [-3.649, 5.393, -15.113], [-1.294, 6.262, -14.355], [-5.824, 6.455, -14.285], [-1.202, 1.708, -14.091], [-4.691, 0.492, -13.598], [-2.752, 3.002, -12.818], [-6.959, -1.321, -12.68], [-3.508, 7.251, -12.614], [-6.557, 3.466, -12.502], [-6.42, 5.471, -10.871], [-4.764, 2.77, -10.863], [-0.047, 0.033, -10.78], [-3.166, 5.594, -10.782], [-1.616, 2.777, -10.732], [-6.404, -0.049, -10.716], [-3.114, -0.034, -10.698], [-7.901, 2.775, -10.714], [-4.751, -0.955, -10.148], [-1.566, 4.651, -10.119], [-4.752, 4.642, -10.123], [-8.013, 4.637, -10.042], [-3.207, 1.795, -10.035], [-6.341, 1.765, -10.031], [-8.043, -0.894, -9.964], [-3.14, 7.386, -9.85], [-4.774, -0.933, -8.158], [-4.776, 4.606, -8.163], [-1.591, 4.61, -8.143], [-7.979, 4.616, -8.108], [-3.196, 1.84, -8.102], [-6.361, 1.833, -8.104], [-7.982, -0.92, -8.056], [-3.173, 7.367, -7.982], [-6.365, 5.526, -7.484], [-7.97, 2.76, -7.48], [-6.355, -0.011, -7.465], [-4.784, 2.776, -7.469], [-1.608, 2.782, -7.455], [-3.182, 5.493, -7.448], [-3.217, 0.002, -7.442], [-7.946, -2.75, -7.396], [-6.371, -0.003, -5.517], [-7.969, 2.761, -5.526], [-3.195, 0.003, -5.502], [-4.784, 2.768, -5.522], [-6.372, 5.521, -5.53], [0.008, 0.003, -5.474], [-1.598, 2.765, -5.511], [-3.187, 5.514, -5.507], [-7.97, -0.91, -4.862], [-1.589, 4.604, -4.864], [-4.783, -0.925, -4.864], [-6.375, 1.841, -4.873], [-7.959, 4.598, -4.864], [-3.192, 7.361, -4.866], [-3.192, 1.846, -4.865], [-4.783, 4.603, -4.865], [-7.971, -0.92, -2.917], [-1.594, 4.602, -2.917], [-4.783, -0.92, -2.917], [-6.377, 1.841, -2.917], [-7.971, 4.602, -2.917], [-3.188, 7.363, -2.917], [-3.188, 1.841, -2.917], [-4.783, 4.602, -2.917], [-6.377, 0.0, -2.277], [-7.971, 2.761, -2.277], [-3.188, 0.0, -2.277], [-4.783, 2.761, -2.277], [-6.377, 5.522, -2.277], [0.0, 0.0, -2.277], [-1.594, 2.761, -2.277], [-3.188, 5.522, -2.277], [-6.377, 0.0, -0.32], [-7.971, 2.761, -0.32], [-3.188, 0.0, -0.32], [-4.783, 2.761, -0.32], [-6.377, 5.522, -0.32], [0.0, 0.0, -0.32], [-1.594, 2.761, -0.32], [-3.188, 5.522, -0.32], [-7.971, -0.92, 0.32], [-1.594, 4.602, 0.32], [-4.783, -0.92, 0.32], [-6.377, 1.841, 0.32], [-7.971, 4.602, 0.32], [-3.188, 7.363, 0.32], [-3.188, 1.841, 0.32], [-4.783, 4.602, 0.32], [-7.971, -0.92, 2.277], [-1.594, 4.602, 2.277], [-4.783, -0.92, 2.277], [-6.377, 1.841, 2.277], [-7.971, 4.602, 2.277], [-3.188, 7.363, 2.277], [-3.188, 1.841, 2.277], [-4.783, 4.602, 2.277], [-6.377, 0.0, 2.917], [-7.971, 2.761, 2.917], [-3.188, 0.0, 2.917], [-4.783, 2.761, 2.917], [-6.377, 5.522, 2.917], [0.0, 0.0, 2.917], [-1.594, 2.761, 2.917], [-3.188, 5.522, 2.917], [-6.329, 0.042, 4.816], [-7.993, 2.774, 4.884], [-3.18, -0.035, 4.923], [-4.77, 2.771, 4.858], [-6.409, 5.524, 4.911], [-0.018, -0.001, 4.887], [-1.609, 2.747, 4.884], [-3.196, 5.527, 4.923], [-7.938, -0.894, 5.433], [-1.601, 4.591, 5.49], [-4.794, -0.917, 5.555], [-6.386, 1.854, 5.53], [-8.01, 4.615, 5.564], [-3.174, 7.362, 5.61], [-3.205, 1.807, 5.482], [-4.807, 4.607, 5.508], [-3.226, 5.329, 8.198], [-5.168, 2.485, 7.684], [-6.948, -0.684, 7.59], [-8.046, 4.523, 7.564], [-7.748, 2.585, 7.89], [-3.209, -0.078, 8.393], [-1.647, 2.634, 7.982], [-1.502, 4.474, 7.506], [-4.984, -0.951, 7.577], [-4.875, 4.458, 7.499], [-3.206, 7.258, 7.615], [-3.3, 1.763, 7.51], [-6.44, 2.156, 9.361], [-8.26, -1.034, 9.039], [-6.408, 5.454, 8.279], [-9.621, 5.205, 8.643], [-5.636, -0.099, 10.408], [-4.767, 3.469, 10.605], [-3.396, 6.544, 11.007], [-7.444, 5.157, 10.469], [-1.349, 7.47, 10.601], [-1.719, 1.829, 11.234], [-2.486, 4.161, 11.573], [-8.256, 2.29, 11.281], [-4.236, 1.467, 11.888], [-5.913, 5.939, 12.109], [-7.285, -0.019, 12.167], [-3.372, -0.097, 12.875], [-6.488, 3.979, 13.369], [-7.147, -2.357, 13.235], [-0.512, 3.106, 13.726], [-3.301, 4.171, 13.884], [-5.68, 1.163, 13.837], [-3.129, 7.205, 14.078], [-8.513, 2.814, 14.237], [-5.876, 6.265, 14.401], [-2.011, 1.347, 14.561], [-2.052, 6.175, 16.014], [-6.11, -1.174, 15.956], [-3.85, 2.313, 16.196], [-6.913, 4.103, 16.5], [-3.138, -0.612, 16.577], [-0.911, 3.269, 16.673], [-0.203, 0.283, 16.506], [-5.815, 1.065, 17.054], [-3.806, 4.71, 16.946], [-7.325, 1.949, 18.834], [-5.326, 5.572, 18.725], [-1.639, 1.026, 18.575], [-4.299, 2.697, 19.199], [-2.265, 6.29, 19.184], [-6.602, -1.163, 19.108], [-7.207, 4.306, 19.618], [-3.558, -0.399, 19.488], [-1.251, 3.326, 19.733]]}, "structure_relaxed_in_r2scan": {"lattice_angstrom": [[-1.594, 8.284, 0.0], [-7.971, -2.761, 0.0], [3.245, 4.754, 37.768]], "species": ["Cu", "Cu", "La", "Cu", "La", "La", "Cu", "Cu", "Cu", "Cu", "Cu", "N", "Cu", "La", "La", "La", "La", "N", "N", "N", "N", "N", "N", "N", "N", "Ga", "Ga", "Ga", "Ga", "Ga", "Ga", "Ga", "Ga", "N", "N", "N", "N", "N", "N", "N", "N", "Ga", "Ga", "Ga", "Ga", "Ga", "Ga", "Ga", "Ga", "N", "N", "N", "N", "N", "N", "N", "N", "Ga", "Ga", "Ga", "Ga", "Ga", "Ga", "Ga", "Ga", "N", "N", "N", "N", "N", "N", "N", "N", "Ga", "Ga", "Ga", "Ga", "Ga", "Ga", "Ga", "Ga", "N", "N", "N", "N", "N", "N", "N", "N", "Ga", "Ga", "Ga", "Ga", "Ga", "Ga", "Ga", "Ga", "N", "N", "N", "N", "N", "N", "N", "N", "Ga", "Ga", "Ga", "Ga", "Ga", "Ga", "Ga", "Ga", "N", "N", "N", "N", "N", "N", "N", "N", "Ga", "Ga", "Ga", "Ga", "Ga", "Ga", "Ga", "Ga", "Ga", "Ga", "Ga", "N", "Ga", "Ga", "Ga", "N", "N", "N", "N", "N", "N", "N", "Ga", "Ga", "La", "La", "La", "Cu", "N", "La", "N", "La", "N", "Cu", "N", "Cu", "Cu", "La", "Cu", "La", "La", "Cu", "Cu", "Cu", "Cu", "Cu", "Cu", "Cu", "La", "La", "La", "Cu", "Cu", "Cu", "Cu", "Cu", "Cu", "La", "La", "La", "Cu", "Cu", "Cu"], "cartesian_positions_angstrom": [[-1.961, 6.715, -16.512], [-3.925, 3.2, -16.23], [-6.854, 4.565, -16.123], [-5.84, -0.697, -15.874], [-2.781, 0.398, -15.841], [-0.632, 3.543, -15.831], [-5.706, 1.834, -15.331], [0.124, 0.516, -15.283], [-3.605, 5.365, -15.174], [-1.286, 6.216, -14.338], [-5.745, 6.39, -14.31], [-1.16, 1.686, -14.065], [-4.724, 0.404, -13.772], [-2.714, 2.996, -12.869], [-6.982, -1.314, -12.709], [-3.498, 7.269, -12.648], [-6.56, 3.459, -12.529], [-6.423, 5.468, -10.831], [-4.771, 2.768, -10.836], [-0.046, 0.035, -10.748], [-3.178, 5.597, -10.757], [-1.621, 2.774, -10.733], [-6.411, -0.047, -10.709], [-3.117, -0.038, -10.689], [-7.912, 2.777, -10.712], [-4.755, -0.957, -10.164], [-1.576, 4.65, -10.141], [-4.76, 4.636, -10.124], [-8.015, 4.634, -10.047], [-3.216, 1.795, -10.059], [-6.345, 1.768, -10.047], [-8.045, -0.895, -9.972], [-3.149, 7.382, -9.867], [-4.778, -0.932, -8.145], [-4.78, 4.604, -8.141], [-1.594, 4.608, -8.137], [-7.982, 4.611, -8.093], [-3.199, 1.839, -8.103], [-6.366, 1.833, -8.102], [-7.986, -0.92, -8.051], [-3.177, 7.365, -7.984], [-6.369, 5.525, -7.488], [-7.974, 2.757, -7.487], [-6.358, -0.011, -7.474], [-4.786, 2.773, -7.476], [-1.613, 2.78, -7.465], [-3.184, 5.493, -7.456], [-3.218, 0.001, -7.453], [-7.953, -2.753, -7.404], [-6.374, -0.002, -5.514], [-7.971, 2.759, -5.521], [-3.197, 0.002, -5.5], [-4.785, 2.765, -5.517], [-6.374, 5.522, -5.521], [0.005, 0.002, -5.472], [-1.6, 2.765, -5.508], [-3.189, 5.514, -5.503], [-7.972, -0.911, -4.869], [-1.592, 4.603, -4.87], [-4.786, -0.925, -4.87], [-6.377, 1.84, -4.879], [-7.962, 4.597, -4.87], [-3.194, 7.36, -4.872], [-3.193, 1.844, -4.872], [-4.786, 4.601, -4.872], [-7.971, -0.92, -2.917], [-1.594, 4.602, -2.917], [-4.783, -0.92, -2.917], [-6.377, 1.841, -2.917], [-7.971, 4.602, -2.917], [-3.188, 7.363, -2.917], [-3.188, 1.841, -2.917], [-4.783, 4.602, -2.917], [-6.377, 0.0, -2.277], [-7.971, 2.761, -2.277], [-3.188, 0.0, -2.277], [-4.783, 2.761, -2.277], [-6.377, 5.522, -2.277], [0.0, 0.0, -2.277], [-1.594, 2.761, -2.277], [-3.188, 5.522, -2.277], [-6.377, 0.0, -0.32], [-7.971, 2.761, -0.32], [-3.188, 0.0, -0.32], [-4.783, 2.761, -0.32], [-6.377, 5.522, -0.32], [0.0, 0.0, -0.32], [-1.594, 2.761, -0.32], [-3.188, 5.522, -0.32], [-7.971, -0.92, 0.32], [-1.594, 4.602, 0.32], [-4.783, -0.92, 0.32], [-6.377, 1.841, 0.32], [-7.971, 4.602, 0.32], [-3.188, 7.363, 0.32], [-3.188, 1.841, 0.32], [-4.783, 4.602, 0.32], [-7.971, -0.92, 2.277], [-1.594, 4.602, 2.277], [-4.783, -0.92, 2.277], [-6.377, 1.841, 2.277], [-7.971, 4.602, 2.277], [-3.188, 7.363, 2.277], [-3.188, 1.841, 2.277], [-4.783, 4.602, 2.277], [-6.377, 0.0, 2.917], [-7.971, 2.761, 2.917], [-3.188, 0.0, 2.917], [-4.783, 2.761, 2.917], [-6.377, 5.522, 2.917], [0.0, 0.0, 2.917], [-1.594, 2.761, 2.917], [-3.188, 5.522, 2.917], [-6.329, 0.04, 4.812], [-7.989, 2.77, 4.878], [-3.183, -0.036, 4.911], [-4.764, 2.775, 4.845], [-6.406, 5.522, 4.898], [-0.02, 0.001, 4.881], [-1.611, 2.747, 4.876], [-3.195, 5.523, 4.912], [-7.941, -0.893, 5.43], [-1.602, 4.59, 5.506], [-4.792, -0.924, 5.559], [-6.376, 1.857, 5.521], [-8.009, 4.613, 5.563], [-3.177, 7.357, 5.622], [-3.208, 1.803, 5.492], [-4.808, 4.608, 5.528], [-3.259, 5.312, 8.265], [-5.188, 2.489, 7.693], [-6.937, -0.653, 7.591], [-8.057, 4.522, 7.539], [-7.819, 2.626, 7.974], [-3.212, -0.074, 8.417], [-1.65, 2.615, 7.993], [-1.501, 4.459, 7.498], [-5.006, -0.961, 7.561], [-4.908, 4.451, 7.491], [-3.222, 7.256, 7.596], [-3.313, 1.758, 7.502], [-6.456, 2.134, 9.319], [-8.218, -1.055, 9.024], [-6.442, 5.452, 8.323], [-9.628, 5.172, 8.631], [-5.688, -0.134, 10.466], [-4.77, 3.483, 10.629], [-3.387, 6.576, 11.015], [-7.4, 5.169, 10.572], [-1.308, 7.363, 10.52], [-1.736, 1.851, 11.256], [-2.469, 4.129, 11.617], [-8.274, 2.328, 11.378], [-4.317, 1.47, 11.872], [-5.879, 5.934, 12.232], [-7.346, -0.039, 12.2], [-3.396, -0.046, 12.901], [-6.514, 4.039, 13.472], [-7.21, -2.324, 13.425], [-0.554, 3.123, 13.787], [-3.289, 4.201, 13.945], [-5.723, 1.172, 13.866], [-3.227, 7.185, 14.107], [-8.502, 2.818, 14.33], [-5.863, 6.334, 14.492], [-2.059, 1.344, 14.6], [-2.061, 6.255, 16.036], [-6.096, -1.156, 16.062], [-3.913, 2.373, 16.25], [-6.825, 4.107, 16.592], [-3.152, -0.556, 16.678], [-0.912, 3.255, 16.738], [-0.156, 0.297, 16.687], [-5.827, 1.074, 17.132], [-3.759, 4.764, 17.005], [-7.319, 1.969, 18.911], [-5.295, 5.593, 18.784], [-1.619, 1.019, 18.7], [-4.281, 2.682, 19.284], [-2.202, 6.312, 19.203], [-6.561, -1.125, 19.214], [-7.135, 4.298, 19.713], [-3.508, -0.407, 19.592], [-1.211, 3.326, 19.828]]}}, {"contact_face": "(10-10)", "contact_strains_percent": [-1.9, -5.5], "area_angstrom2": 61.6, "formula": "Cu24Ga62La16N63", "electron_barrier_eV": 0.77, "hole_barrier_eV": 2.38, "interface_energy_J_per_m2": 0.68, "rough_electron_barrier_at_the_opposite_face_eV": 0.84, "depth_of_the_deepest_atom_whose_bonding_differs_from_the_bulks_angstrom": 5.2, "k_mesh": [4, 4, 1], "largest_force_eV_per_angstrom": 0.037, "relaxation_settled": true, "thickest_mixed_layer_angstrom": 2.5, "contact_atoms": 40, "contact_atoms_over_3.6_angstrom_from_the_semiconductors": 25, "structure_from_the_learned_potential": {"lattice_angstrom": [[-1.594, 8.284, 0.0], [-6.377, -5.523, 0.0], [0.675, 4.755, 37.277]], "species": ["Cu", "Cu", "Cu", "Cu", "Cu", "Cu", "Cu", "Cu", "La", "La", "La", "La", "N", "N", "N", "N", "N", "N", "N", "Ga", "Ga", "Ga", "Ga", "Ga", "Ga", "Ga", "N", "N", "N", "N", "N", "N", "N", "Ga", "Ga", "Ga", "Ga", "Ga", "Ga", "Ga", "N", "N", "N", "N", "N", "N", "N", "Ga", "Ga", "Ga", "Ga", "Ga", "Ga", "Ga", "N", "N", "N", "N", "N", "N", "N", "Ga", "Ga", "Ga", "Ga", "Ga", "Ga", "Ga", "N", "N", "N", "N", "N", "N", "N", "Ga", "Ga", "Ga", "Ga", "Ga", "Ga", "Ga", "N", "N", "N", "N", "N", "N", "N", "Ga", "Ga", "Ga", "Ga", "Ga", "Ga", "Ga", "N", "N", "N", "N", "N", "N", "N", "Ga", "Ga", "Ga", "Ga", "Ga", "Ga", "Ga", "N", "N", "Ga", "Ga", "N", "Ga", "N", "N", "Ga", "N", "Ga", "N", "Ga", "Ga", "Ga", "N", "N", "N", "Ga", "N", "Ga", "Ga", "N", "N", "Ga", "N", "La", "La", "La", "La", "Cu", "Ga", "Cu", "Cu", "Cu", "Cu", "Cu", "Cu", "Cu", "La", "La", "La", "La", "Cu", "Cu", "Cu", "Cu", "Cu", "Cu", "Cu", "Cu", "La", "La", "La", "La"], "cartesian_positions_angstrom": [[-5.993, -0.176, -15.369], [-0.373, -0.204, -15.359], [-3.549, -2.998, -15.354], [-2.736, 2.514, -15.34], [-1.973, -1.61, -14.186], [-4.436, 1.248, -14.176], [-1.127, 3.883, -14.162], [-5.131, -4.362, -14.156], [-4.702, -1.493, -12.767], [-7.256, 1.15, -12.741], [-3.84, 3.92, -12.679], [-1.611, 1.071, -12.616], [-1.605, 8.26, -10.836], [-3.193, -0.019, -10.819], [-3.171, 5.459, -10.802], [-1.626, 2.704, -10.8], [-6.328, 0.009, -10.773], [-4.796, 2.818, -10.709], [-4.761, -2.696, -10.677], [-1.561, 4.555, -10.118], [-1.612, -0.986, -10.111], [-6.336, -3.676, -10.082], [-3.24, 1.821, -10.043], [-6.342, 1.887, -10.004], [-4.804, 4.648, -9.96], [-4.764, -0.852, -9.929], [-1.581, 4.596, -8.152], [-1.593, -0.929, -8.151], [-6.372, -3.684, -8.137], [-3.193, 1.832, -8.11], [-6.379, 1.847, -8.09], [-4.779, 4.611, -8.056], [-4.777, -0.905, -8.037], [-1.591, 2.762, -7.481], [-0.014, 0.004, -7.471], [-3.164, 5.524, -7.464], [-6.395, 0.004, -7.443], [-3.161, 0.0, -7.439], [-4.793, -2.764, -7.435], [-4.775, 2.759, -7.437], [-4.786, -2.762, -5.501], [-6.382, 0.003, -5.506], [-3.179, -0.001, -5.505], [-4.78, 2.759, -5.503], [-0.003, 0.002, -5.525], [-1.593, 2.762, -5.53], [-3.181, 5.523, -5.519], [-6.381, -3.682, -4.865], [-1.594, 4.599, -4.863], [-4.782, -0.917, -4.864], [-6.38, 1.845, -4.864], [-1.587, -0.923, -4.862], [-3.182, 1.842, -4.863], [-4.778, 4.605, -4.866], [-6.377, -3.682, -2.917], [-1.594, 4.602, -2.917], [-4.783, -0.92, -2.917], [-6.377, 1.841, -2.917], [-1.594, -0.92, -2.917], [-3.188, 1.841, -2.917], [-4.783, 4.602, -2.917], [-4.783, -2.761, -2.277], [-6.377, 0.0, -2.277], [-3.188, 0.0, -2.277], [-4.783, 2.761, -2.277], [0.0, 0.0, -2.277], [-1.594, 2.761, -2.277], [-3.188, 5.522, -2.277], [-4.783, -2.761, -0.32], [-6.377, 0.0, -0.32], [-3.188, 0.0, -0.32], [-4.783, 2.761, -0.32], [0.0, 0.0, -0.32], [-1.594, 2.761, -0.32], [-3.188, 5.522, -0.32], [-6.377, -3.682, 0.32], [-1.594, 4.602, 0.32], [-4.783, -0.92, 0.32], [-6.377, 1.841, 0.32], [-1.594, -0.92, 0.32], [-3.188, 1.841, 0.32], [-4.783, 4.602, 0.32], [-6.377, -3.682, 2.277], [-1.594, 4.602, 2.277], [-4.783, -0.92, 2.277], [-6.377, 1.841, 2.277], [-1.594, -0.92, 2.277], [-3.188, 1.841, 2.277], [-4.783, 4.602, 2.277], [-4.783, -2.761, 2.917], [-6.377, 0.0, 2.917], [-3.188, 0.0, 2.917], [-4.783, 2.761, 2.917], [0.0, 0.0, 2.917], [-1.594, 2.761, 2.917], [-3.188, 5.522, 2.917], [-4.785, -2.734, 4.905], [-6.393, -0.001, 4.89], [-3.199, -0.004, 4.891], [-4.793, 2.76, 4.888], [0.016, 0.0, 4.904], [-1.593, 2.7, 4.85], [-3.192, 5.546, 4.862], [-6.348, -3.688, 5.502], [-1.613, 4.568, 5.523], [-4.799, -0.883, 5.556], [-6.377, 1.828, 5.552], [-1.594, -0.891, 5.5], [-3.213, 1.825, 5.511], [-4.779, 4.608, 5.464], [-4.696, 4.66, 7.424], [-6.35, 1.896, 7.531], [-1.58, 3.048, 7.611], [-7.942, 2.8, 8.171], [-4.752, -0.799, 7.535], [-3.038, 5.513, 7.818], [-3.146, 1.906, 7.509], [-6.34, -3.583, 7.585], [-4.633, -2.644, 8.088], [-1.583, 4.642, 8.687], [-6.236, 0.145, 8.38], [-1.542, -0.891, 7.506], [-4.738, 2.856, 8.161], [-3.114, 0.073, 8.259], [-6.227, -3.487, 10.287], [-4.585, -2.66, 10.008], [-6.241, 0.38, 10.32], [-4.797, 3.029, 10.066], [-1.436, 4.844, 10.571], [-3.052, 0.078, 10.172], [-1.565, -0.66, 11.138], [-6.303, 2.163, 10.999], [0.013, 0.153, 10.22], [-3.055, 5.638, 11.211], [-4.828, 4.7, 11.07], [-0.873, 3.14, 11.443], [-3.108, 2.13, 11.324], [-4.786, -0.909, 11.605], [-6.574, -3.829, 13.44], [-2.708, 5.536, 13.568], [-5.202, 3.871, 13.45], [-5.945, 1.57, 13.746], [-2.516, -0.117, 13.654], [-3.942, -2.136, 14.31], [-3.307, 2.214, 14.221], [-6.177, -0.877, 14.384], [-1.435, 3.248, 15.548], [-6.763, 3.074, 15.498], [-4.264, 0.219, 15.32], [-7.175, 0.424, 16.854], [-4.134, 3.189, 16.756], [-1.709, 0.319, 16.836], [-4.945, -2.394, 16.963], [-1.37, 3.195, 18.062], [-4.47, 0.415, 17.973], [-3.617, 5.849, 18.087], [-6.869, 3.132, 18.042], [-6.101, -0.942, 19.377], [-2.92, 1.779, 19.357], [-2.055, 7.269, 19.39], [-5.258, 4.498, 19.378], [-5.66, 1.774, 20.648], [-2.493, 4.529, 20.661], [-6.492, -3.764, 20.625], [-3.291, -0.979, 20.622]]}, "structure_relaxed_in_r2scan": {"lattice_angstrom": [[-1.594, 8.284, 0.0], [-6.377, -5.523, 0.0], [0.661, 4.778, 37.434]], "species": ["Cu", "Cu", "Cu", "Cu", "Cu", "Cu", "Cu", "Cu", "La", "La", "La", "La", "N", "N", "N", "N", "N", "N", "N", "Ga", "Ga", "Ga", "Ga", "Ga", "Ga", "Ga", "N", "N", "N", "N", "N", "N", "N", "Ga", "Ga", "Ga", "Ga", "Ga", "Ga", "Ga", "N", "N", "N", "N", "N", "N", "N", "Ga", "Ga", "Ga", "Ga", "Ga", "Ga", "Ga", "N", "N", "N", "N", "N", "N", "N", "Ga", "Ga", "Ga", "Ga", "Ga", "Ga", "Ga", "N", "N", "N", "N", "N", "N", "N", "Ga", "Ga", "Ga", "Ga", "Ga", "Ga", "Ga", "N", "N", "N", "N", "N", "N", "N", "Ga", "Ga", "Ga", "Ga", "Ga", "Ga", "Ga", "N", "N", "N", "N", "N", "N", "N", "Ga", "Ga", "Ga", "Ga", "Ga", "Ga", "Ga", "N", "N", "Ga", "Ga", "N", "Ga", "N", "N", "Ga", "N", "Ga", "N", "Ga", "Ga", "Ga", "N", "N", "N", "Ga", "N", "Ga", "Ga", "N", "N", "Ga", "N", "La", "La", "La", "La", "Cu", "Ga", "Cu", "Cu", "Cu", "Cu", "Cu", "Cu", "Cu", "La", "La", "La", "La", "Cu", "Cu", "Cu", "Cu", "Cu", "Cu", "Cu", "Cu", "La", "La", "La", "La"], "cartesian_positions_angstrom": [[-5.99, -0.177, -15.433], [-0.369, -0.204, -15.424], [-3.579, -2.975, -15.426], [-2.728, 2.51, -15.408], [-1.977, -1.599, -14.235], [-4.439, 1.26, -14.212], [-1.121, 3.873, -14.212], [-5.161, -4.341, -14.209], [-4.686, -1.473, -12.809], [-7.249, 1.143, -12.773], [-3.895, 3.947, -12.725], [-1.626, 1.102, -12.658], [-1.61, 8.257, -10.814], [-3.196, -0.011, -10.783], [-3.182, 5.454, -10.766], [-1.625, 2.701, -10.769], [-6.346, 0.017, -10.751], [-4.791, 2.824, -10.688], [-4.765, -2.693, -10.68], [-1.571, 4.554, -10.123], [-1.615, -0.984, -10.121], [-6.338, -3.68, -10.098], [-3.24, 1.824, -10.045], [-6.347, 1.89, -10.023], [-4.809, 4.648, -9.965], [-4.774, -0.854, -9.949], [-1.584, 4.593, -8.131], [-1.595, -0.931, -8.133], [-6.373, -3.686, -8.127], [-3.196, 1.832, -8.089], [-6.381, 1.847, -8.087], [-4.784, 4.612, -8.041], [-4.782, -0.906, -8.038], [-1.592, 2.759, -7.486], [-0.015, 0.001, -7.479], [-3.167, 5.523, -7.469], [-6.396, 0.004, -7.453], [-3.166, -0.002, -7.447], [-4.797, -2.762, -7.442], [-4.78, 2.759, -7.445], [-4.788, -2.761, -5.496], [-6.382, 0.003, -5.502], [-3.181, -0.002, -5.498], [-4.783, 2.759, -5.497], [-0.003, 0.002, -5.519], [-1.593, 2.761, -5.521], [-3.182, 5.522, -5.511], [-6.382, -3.683, -4.87], [-1.594, 4.598, -4.87], [-4.784, -0.917, -4.87], [-6.382, 1.844, -4.87], [-1.589, -0.924, -4.868], [-3.184, 1.841, -4.87], [-4.78, 4.605, -4.872], [-6.377, -3.682, -2.917], [-1.594, 4.602, -2.917], [-4.783, -0.92, -2.917], [-6.377, 1.841, -2.917], [-1.594, -0.92, -2.917], [-3.188, 1.841, -2.917], [-4.783, 4.602, -2.917], [-4.783, -2.761, -2.277], [-6.377, 0.0, -2.277], [-3.188, 0.0, -2.277], [-4.783, 2.761, -2.277], [0.0, 0.0, -2.277], [-1.594, 2.761, -2.277], [-3.188, 5.522, -2.277], [-4.783, -2.761, -0.32], [-6.377, 0.0, -0.32], [-3.188, 0.0, -0.32], [-4.783, 2.761, -0.32], [0.0, 0.0, -0.32], [-1.594, 2.761, -0.32], [-3.188, 5.522, -0.32], [-6.377, -3.682, 0.32], [-1.594, 4.602, 0.32], [-4.783, -0.92, 0.32], [-6.377, 1.841, 0.32], [-1.594, -0.92, 0.32], [-3.188, 1.841, 0.32], [-4.783, 4.602, 0.32], [-6.377, -3.682, 2.277], [-1.594, 4.602, 2.277], [-4.783, -0.92, 2.277], [-6.377, 1.841, 2.277], [-1.594, -0.92, 2.277], [-3.188, 1.841, 2.277], [-4.783, 4.602, 2.277], [-4.783, -2.761, 2.917], [-6.377, 0.0, 2.917], [-3.188, 0.0, 2.917], [-4.783, 2.761, 2.917], [0.0, 0.0, 2.917], [-1.594, 2.761, 2.917], [-3.188, 5.522, 2.917], [-4.78, -2.734, 4.891], [-6.391, 0.0, 4.881], [-3.198, -0.002, 4.885], [-4.792, 2.757, 4.88], [0.018, 0.003, 4.892], [-1.59, 2.697, 4.83], [-3.198, 5.55, 4.841], [-6.349, -3.682, 5.504], [-1.618, 4.564, 5.54], [-4.8, -0.882, 5.561], [-6.377, 1.826, 5.56], [-1.591, -0.894, 5.504], [-3.203, 1.829, 5.518], [-4.776, 4.609, 5.468], [-4.69, 4.657, 7.42], [-6.348, 1.894, 7.534], [-1.568, 3.063, 7.625], [-7.943, 2.806, 8.179], [-4.75, -0.803, 7.534], [-2.99, 5.474, 7.789], [-3.134, 1.898, 7.503], [-6.326, -3.586, 7.538], [-4.629, -2.651, 8.092], [-1.578, 4.616, 8.755], [-6.238, 0.142, 8.406], [-1.528, -0.911, 7.498], [-4.735, 2.851, 8.171], [-3.102, 0.054, 8.264], [-6.203, -3.48, 10.336], [-4.574, -2.645, 10.003], [-6.215, 0.416, 10.335], [-4.782, 3.034, 10.077], [-1.409, 4.869, 10.621], [-3.028, 0.09, 10.165], [-1.547, -0.643, 11.158], [-6.309, 2.191, 11.03], [0.01, 0.171, 10.191], [-3.04, 5.659, 11.228], [-4.801, 4.714, 11.068], [-0.841, 3.155, 11.477], [-3.081, 2.142, 11.318], [-4.78, -0.895, 11.608], [-6.579, -3.786, 13.493], [-2.728, 5.544, 13.589], [-5.218, 3.889, 13.433], [-5.983, 1.587, 13.776], [-2.534, -0.097, 13.671], [-3.962, -2.121, 14.341], [-3.334, 2.227, 14.243], [-6.191, -0.837, 14.42], [-1.475, 3.303, 15.608], [-6.76, 3.16, 15.545], [-4.27, 0.248, 15.353], [-7.173, 0.488, 16.905], [-4.142, 3.206, 16.807], [-1.74, 0.344, 16.876], [-4.977, -2.357, 16.98], [-1.395, 3.243, 18.104], [-4.473, 0.414, 18.046], [-3.614, 5.861, 18.121], [-6.893, 3.173, 18.088], [-6.105, -0.944, 19.447], [-2.925, 1.805, 19.419], [-2.061, 7.29, 19.453], [-5.277, 4.539, 19.422], [-5.658, 1.82, 20.657], [-2.486, 4.559, 20.716], [-6.523, -3.745, 20.685], [-3.298, -0.958, 20.674]]}}], "notes_on_the_results": {"notes": ["in 2 of its 3 cells the two crystals have mixed, so the interface isn't abrupt: the barrier there is that of the mixed layer found, and not of the contact's own crystal and face, and the interface energy includes the heat of that reaction, as far as this thin cell and short search let it go", "the search could add or remove atoms at the chemical potentials given, as if from a reservoir, and the interface energy includes what that gained; had the two crystals been their only source, with pure elements left over, the same cells would give 0.79 J/m², or less if those elements reacted in turn"]}, "run_times": ["structure search with the learned potential PET-MAD, 4 runs (117 to 184 atoms): 477 to 1,034 s each on 16 vCPUs (AMD EPYC, Intel Xeon).", "r²SCAN relaxation in our DFT code, 3 runs (155 to 184 atoms): 347 to 489 s each on 16 vCPUs (AMD EPYC).", "r²SCAN single point in our DFT code (155 atoms): 868 s on 16 vCPUs (AMD EPYC).", "r²SCAN single point in our DFT code, 2 runs (165 to 184 atoms): 370 to 457 s each on 16 vCPUs (AMD EPYC)."]}